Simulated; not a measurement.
{"formula": "Li2LaPrO2Te2", "space_group": "P4mm", "property": "effective masses", "method": {"name": "r²SCAN without spin–orbit coupling or phonons, as the bare bands' conductivity masses, averaged over each edge's carriers at 300 K", "program": "Our DFT code and BoltzTraP2 26.3.1", "known_error": "We have no test with 4f electrons in the core, and in our tests against HSE06 with spin–orbit coupling, r²SCAN's mean masses were 8% off for the electrons of 12 semiconductors and 13% off for the holes of nine, which were mostly too light."}, "notes": ["A carrier's mass is the harmonic mean over directions.", "The distance to the next band is the least at one k-point, among the states within 0.1 eV of the edge.", "Spin–orbit coupling on its heavy atoms can change the masses markedly.", "Real 4f levels, which are left out, can lie within the gap, and then take the place of a band edge.", "Coordinates of k are in the reciprocal axes of the conventional cell.", "The remaining notes are on the crystal's structure and ground state.", "Pr is calculated as trivalent, with its 4f electrons held in the core, so their moment and levels are left out. Its PAW file is pslibrary's, regenerated with an added f projector that was set by agreement with VASP.", "Pr's filled 4f level can really lie above the anions' bands, and narrow the gap greatly.", "The gap in r²SCAN is usually too narrow, unless a real 4f level lies inside it.", "With spin–orbit coupling a gap in r²SCAN is usually too narrow, so it needn't be nearer the real one than the gap without.", "The ground state's values with spin–orbit coupling are our DFT code's without it, plus the changes that VASP finds in r²SCAN, since our DFT code can't add it with our PAW files that hold 4f electrons in the core."], "caution": "The crystal's structure or ground state is in some doubt; see the notes after the results.", "structure": {"cell": {"a": 4.213, "c": 9.69}, "sites": [["Li", "2c", 0.5, 0, 0], ["La", "1a", 0, 0, 0.3827], ["Pr", "1b", 0.5, 0.5, 0.6195], ["O", "2c", 0.5, 0, 0.5012], ["Te", "1a", 0, 0, 0.8168], ["Te", "1b", 0.5, 0.5, 0.1806]], "relaxed_in": "r²SCAN", "starting_structure": "a calculated one from the Open Quantum Materials Database"}, "values": {"electron_mass_mₑ": 1.1, "electron_masses_by_direction_mₑ": {"in the ab plane": 2.3, "along c": 0.58}, "electron_density_of_states_mass_mₑ": 2.4, "effective_density_of_conduction_states_at_300_K_per_cm3": 9.6e+19, "conduction_bottom_at": "near k = (0.5, 0.45, 0)", "distance_to_the_next_conduction_band_eV": 0.24, "hole_mass_mₑ": 0.59, "hole_masses_by_direction_mₑ": {"in the ab plane": 0.44, "along c": 1.7}, "hole_density_of_states_mass_mₑ": 3.2, "effective_density_of_valence_states_at_300_K_per_cm3": 1.5e+20, "valence_top_at": "near k = (0.19, 0, 0)", "distance_to_the_next_valence_band_eV": 0.0}, "ground_state": {"method": "r²SCAN", "program": "our DFT code", "energy_above_hull_meV_per_atom": 3, "magnetic_order_without_4f_moments": "none"}, "notes_on_the_results": {"notes": ["The remaining notes are on the crystal's structure and ground state.", "The ground state's band edges weren't searched for again with spin–orbit coupling, so its gap with that may be too wide."]}, "run_times": {"this_property": ["Our DFT code, r²SCAN single point with band energies, 2 runs (8 atoms, 64 k-points): 7 s (bands at 2 k-points) and 13 s (bands at 40 k-points) on 4 vCPUs (Intel Xeon).", "Our DFT code, r²SCAN single point with band energies, 5 runs (8 atoms, 64 k-points): from 6 s (bands at 258 k-points) to 16 s (bands at 180 k-points) on 16 vCPUs (Intel Xeon), summing to 58 s.", "BoltzTraP2, band interpolation and Boltzmann transport (8 atoms, 5 bands, 685 irreducible k-points): 17 s on 4 vCPUs (AMD EPYC).", "Together these used 18 vCPU-minutes."]}}